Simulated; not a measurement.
{"formula": "SrCa4La", "space_group": "P4/mmm", "property": "Bader charges", "method": {"name": "r²SCAN, with Bader's analysis of an all-electron density by linearised augmented plane waves (LAPW), on the structure that was relaxed by PAW", "program": "The DFT code, after a first analysis in the DFT code", "known_error": "LAPW is used since a first analysis by PAW showed a very flat density between the atoms. There a small change of the density can create, remove or multiply the electrons outside the atoms, and the DFT code warns that even a small error or strain can change an atom's charge by over 1 e. We give no figure for LAPW's own error, and these values are for one functional, one volume and one k-mesh, and for its default basis. A larger basis can still change or remove a faint maximum."}, "notes": ["Sites are numbered by element in the order of the structure's list, and are given only where an element's atoms differ by 0.05 e or more.", "A Bader charge is not an oxidation state: in a salt it's usually smaller, and in an alloy it also counts how the atoms share the space.", "Our own script averages the atoms' charges, and gives any maximum of the density on a bond between two like atoms of a non-metal or metalloid to those atoms.", "Electrons between the atoms, as in an electride, count as an atom's unless the density has a maximum there.", "The remaining notes are on the crystal's structure and ground state.", "r²SCAN can give a metal moments that are too large, or that the real one lacks, and can choose the wrong order."], "structure": {"cell": {"a": 4.053, "c": 16.334}, "sites": [["Sr", "1a", 0, 0, 0], ["Ca", "2g", 0, 0, 0.345], ["Ca", "2h", 0.5, 0.5, 0.183], ["La", "1d", 0.5, 0.5, 0.5]], "relaxed_in": "r²SCAN", "starting_structure": "a calculated one from the Alexandria database"}, "values": {"mean_charges_e": {"Sr": 0.75, "Ca": 0.21, "La": -1.59}, "charges_of_unlike_sites_e": {"Ca1": 0.71, "Ca2": -0.29}, "mean_basin_volumes_Å3": {"Sr": 36.0, "Ca": 39.7, "La": 73.5}}, "ground_state": {"method": "r²SCAN", "program": "dft", "energy_above_hull_meV_per_atom": null, "magnetic_order": "ferromagnetic"}, "notes_on_the_results": {"notes": ["LAPW finds no maxima of the density that belong to no atom, but a small change of the density could create some.", "A run by PAW on the same build, with a cutoff of 700 eV, has no electrons outside the atoms, and the same charges within 0.02 e.", "The LAPW run was spin-polarised, and its cell of 6 atoms ended with an absolute magnetisation of 2.47 μB, for the first analysis's 2.47."]}, "run_times": {"this_property": ["r²SCAN single point with Bader charges (6 atoms, 512 k-points, spin-polarised): 1.8 min on 4 vCPUs (AMD EPYC).", "r²SCAN all-electron LAPW single point with Bader charges (6 atoms, 512 k-points, spin-polarised): 7.4 min on 4 vCPUs (Intel Xeon).", "r²SCAN single point with Bader charges (6 atoms, 512 k-points, spin-polarised, 700 eV cutoff): 2.8 min on 4 vCPUs (Intel Xeon).", "Together these used 48 vCPU-minutes."]}}